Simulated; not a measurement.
{"fragment": "HfCl2", "formula": "HfCl2", "face": "HfN(100)", "about": "Part of a network of reactions for the thermal atomic layer deposition of HfN on itself. The slab was cut from the crystal at rev-vdW-DF2's lattice (a = 4.529 Å), and is 6.9 Å thick, with its lowest 50% of atoms held and Hf and N outermost. In rev-vdW-DF2 it had the lowest surface energy of 6 endings with the film's own formula, of 6 low-index faces that aren't polar, each in its smallest cell. In rev-vdW-DF2's tests of this slab with Cl, CO and an adatom, a finer k-mesh than the energies' moved an energy of adsorption by up to 0.02 eV (1.1%), a wider cell (where the site was the same) by 0.01 eV (0.6%), and more held layers by 0.07 eV (3.0%), where the percentages are of those energies' mean size. Its low work function can bring the program's warning of density in the vacuum, but 7.5 Å more vacuum moved the energies of NH₃, NH₂ and Br by at most 0.001 eV (0.1% of their binding). Vibrations are taken on a rigid slab, so by the reduced mass the stretch of a bond to one of its N, other than H's, can be a quarter or more too low.", "method": "Plane-wave PAW DFT. rev-vdW-DF2 made the structures and vibrations, from starts that learned potentials proposed, and r²SCAN+rVV10, optB88-vdW and RPBE are single points on those structures. optB88-vdW is close kin to rev-vdW-DF2, so their agreement shows little, and RPBE has no dispersion, so it binds large fragments too weakly. A star marks what is adsorbed. Each fragment is alone in its cell on a clean face, where a film that grows is crowded and rough. Energies are electronic, with no zero-point energy unless they say so. The slab is Hf40N40, with its lowest 40 atoms held, in a cell of 1.03 nm² by 27.5 Å, with a dipole correction. Its k-mesh is 2×2 shifted for structures and 3×3 for energies, which are extrapolated from a Gaussian smearing of 0.2 eV. Each energy had a search for lower electronic states. rev-vdW-DF2's also tested for a magnet, and the other methods have spin only where it found one. Free molecules and solids were relaxed in rev-vdW-DF2 too, in cells and meshes of their own, and each method has one cutoff for them and the slab. Atoms count as bonded within 1.22 times the sum of their covalent radii plus 0.1 Å, and hollows of different stacking aren't told apart. Wavenumbers are with the slab held still, so by the reduced mass the stretch of a bond to one of its atoms is too low, by up to about half where that atom is much the lighter.", "search": "The learned potential PET-MAD relaxed 112 starts, which were made by docking it at random sites. It then tried 64 changes to the lowest. Another learned potential relaxed 144 more starts. DFT relaxed 2 of the proposed structures.", "known_errors": ["Against 9 binding energies of H, O and small molecules on Ru, Rh and Ir, derived from measurements, the mean absolute error was 0.33 eV (29% of the mean size) in rev-vdW-DF2, 0.49 (43%) in r²SCAN+rVV10, 0.33 (29%) in optB88-vdW and 0.29 (25%) in RPBE. In rev-vdW-DF2, all of them were too strong. RPBE's error is mostly that of NH₃ and two alkanes, which it binds too weakly or not at all. In rev-vdW-DF2, 7 differences between them of over 0.2 eV (0.61 on average) were 25% off, and 100% had the right sign. So rev-vdW-DF2 missed our pass mark (0.2 eV and 25%, with differences under 50% off and 85% right in sign). Trends between faces are barely tested. No measured case had a halogen, a precursor or a large ligand, or was on Mo or a compound.", "In all 26 whole reactions that were checked against tabulated enthalpies (of metal halides, carbonyls and RuO₄), all four methods put the way from the gaseous precursor to the film too far uphill, by a mean 1.6 to 1.9 eV a molecule (47% to 57% of the mean size). Their spread doesn't show this error, and how it's shared among the steps is unknown.", "A random 75 early fragments were searched again, about three times as hard and from another seed. In rev-vdW-DF2 that found a state over 0.1 eV lower (3% of a mean formation energy) in 6 of them, by at most 0.8 eV. The larger ones among them had had about 50 to 65 starts on PET-MAD, where later ones have 112."], "formation_energy_eV": {"reaction": "Hf(solid) + 2 HCl(g) → HfCl2* + H2(g)", "rev-vdW-DF2": -4.24, "r²SCAN+rVV10": -4.69, "optB88-vdW": -4.52, "RPBE": -3.33, "range": "1.36 eV, 32% of their mean size (0.45 eV without RPBE)", "signs": "agree"}, "in_rev-vdW-DF2": {"bonded": "Hf to 4 Hf and 1 N; Cl to 1 Hf (×2)", "bonds_to_the_slab_Å": {"Hf1–N(s)": [2.08], "Hf1–Hf(s)": [3.12, 3.12, 3.13, 3.13], "Cl2–Hf(s)": [2.67], "Cl3–Hf(s)": [2.68]}, "own_bonds_Å": {"Hf1–Cl2": 2.45, "Hf1–Cl3": 2.45}, "bader_charge_e": -0.38, "bader_charges_e": {"Hf1": 1.07, "Cl2": -0.73, "Cl3": -0.73}, "work_function_eV": {"clean": 2.87, "with_it": 3.33}, "d_band_centre_of_the_bonded_atoms_when_clean_eV": 1.44, "largest_move_of_a_slab_atom_Å": 0.12, "wavenumbers_cm-1": "63 73 81 100 154 157 161 281 294", "structure_Å": "Hf1 0.00 0.00 2.05; Cl2 2.13 -1.06 2.62; Cl3 -2.13 1.05 2.62; Hf(s) -2.07 1.04 -0.05; Hf(s) 1.04 2.07 -0.04; Hf(s) 2.07 -1.04 -0.05; Hf(s) -1.04 -2.07 -0.04; N(s) 0.00 0.00 -0.03"}, "run_times": ["a search for a fragment's poses with the learned potential PET-MAD (83 atoms): 433 s on 16 vCPUs (Intel Xeon).", "relaxations with a learned potential, and not DFT (83 atoms): 10 s on one shared H100.", "rev-vdW-DF2 relaxation of a slab, 3 runs (80 to 83 atoms): 41 to 6,243 s each on 16 vCPUs (AMD EPYC, Intel Xeon).", "rev-vdW-DF2 single point on a slab, with a search for lower electronic states, 3 runs (80 to 83 atoms): 36 to 708 s each on 16 vCPUs (AMD EPYC, Intel Xeon).", "r²SCAN+rVV10 single point on a slab, with a search for lower electronic states, 2 runs (80 to 83 atoms): 303 to 328 s each on 16 vCPUs (Intel Xeon).", "optB88-vdW single point on a slab, with a search for lower electronic states, 2 runs (80 to 83 atoms): 86 to 99 s each on 16 vCPUs (AMD EPYC, Intel Xeon).", "RPBE single point on a slab, with a search for lower electronic states, 2 runs (80 to 83 atoms): 59 to 116 s each on 16 vCPUs (AMD EPYC, Intel Xeon).", "rev-vdW-DF2 force constants of an adsorbate by finite differences in the DFT code (83 atoms): 650 s on 16 vCPUs (Intel Xeon)."]}